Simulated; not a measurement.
{"formula": "KInGeO4", "space_group": "P2_1/m", "property": "refractive index and optical absorption", "method": {"name": "r²SCAN by independent particles, moved to HSE06's gap, without excitons, local fields, phonons or spin–orbit coupling", "program": "dft", "known_error": "In our tests on 54 crystals with direct gaps over 1.2 eV, it missed the refractive index measured below the gap by 3% on average, while Abbe numbers were about a quarter too high, and absorption near the edge was often only half the measured."}, "notes": ["The onsets share the error of HSE06's gap. In our tests on 31 oxides and halides of Zn, Cd, Ga, In, Ge, Sn or Sb, HSE06's gap was nearly always narrower than the measured one, by 0.55 eV on average.", "The remaining notes are on the crystal's structure and ground state.", "The gap in r²SCAN is typically 20 to 30% too narrow, by our tests."], "values": {"refractive_index_at_long_wavelengths": 1.73, "electronic_permittivity": 3.01, "refractive_index_at_589_nm": 1.76, "refractive_index_at_589_nm_by_polarisation": {"nearly perpendicular to the ab plane": 1.73, "along b": 1.75, "at 8° from a": 1.81}, "birefringence_at_long_wavelengths": 0.079, "birefringence_at_589_nm": 0.085, "abbe_number": 32, "onset_of_direct_absorption_at_1_per_μm_eV": 3.76, "onset_above_band_gap_eV": 0.06, "onset_of_direct_absorption_at_10_per_μm_eV": 5.08, "direct_absorption_at_589_nm_per_μm": 0, "efficiency_of_an_ideal_solar_cell_0.5_μm_thick_by_direct_absorption_percent": 0.4}, "structure": {"cell": {"a": 5.552, "b": 5.713, "c": 7.286, "beta": 109.07}, "sites": [["K", "2e", 0.1936, 0.25, 0.4401], ["In", "2e", 0.3037, 0.25, 0.9613], ["Ge", "2e", 0.7609, 0.25, 0.8432], ["O", "2e", 0.9543, 0.25, 0.6968], ["O", "2e", 0.9884, 0.25, 0.0737], ["O", "4f", 0.4673, 0.522, 0.1789]], "relaxed_in": "r²SCAN", "starting_structure": "a calculated one from the Alexandria database"}, "ground_state": {"method": "r²SCAN", "program": "dft", "energy_above_hull_meV_per_atom": 90, "magnetic_order": "none"}, "notes_on_the_results": {"notes": ["Every transition is moved up by 1.04 eV, which makes the least direct gap 3.70 eV, as in HSE06. That is also its band gap.", "The transition across r²SCAN's least direct gap, at Γ, is allowed: its Kane energy 2|p|²/m is 1.05 eV, as a mean over polarisations.", "Some polarisation reaches 1 per μm at 3.71 eV, and at 4.65 eV all of them do, a spread of 0.94 eV. The first polarisation lies along b and the last at 6° from a, 90° apart.", "Up to 11 eV, the mean ε₂, smoothed by 0.1 eV, has a peak of 2.7 at 9.3 eV."]}, "run_times": {"this_property": ["HSE06 single point with band energies (14 atoms, 54 k-points, bands at 6 k-points): 34 s on 16 vCPUs (Intel Xeon).", "r²SCAN single point with independent-particle optics (14 atoms, 80 k-points, 106 bands, k·p interpolation between the k-points): 92 s on 4 vCPUs (Intel Xeon).", "r²SCAN single point with independent-particle optics (14 atoms, 80 k-points, 1 k-point for the optics, 24 empty bands): 22 s on 4 vCPUs (Intel Xeon).", "Together these used 17 vCPU-minutes."]}}